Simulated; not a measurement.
{"formula": "CaTiIr2", "space_group": "P4/mmm", "property": "Bader charges", "method": {"name": "r²SCAN, with Bader's analysis of the density", "program": "our DFT code", "known_error": "In our tests on over 100 crystals, our DFT code's and VASP's mean charges of an element differed by 0.01 e in the median, and by about 0.3 e at most, in perchlorates, where our DFT code's match a calculation with all the electrons."}, "notes": ["A Bader charge is not an oxidation state: in a salt it's usually smaller, and in an alloy it also counts how the atoms share the space.", "Our own script averages the atoms' charges, and gives any maximum of the density on a bond between two like atoms of a non-metal or metalloid to those atoms.", "Electrons between the atoms, as in an electride, count as an atom's unless the density has a maximum there.", "The values leave out spin–orbit coupling."], "structure": {"cell": {"a": 3.079, "c": 7.202}, "sites": [["Ca", "1a", 0, 0, 0], ["Ti", "1b", 0, 0, 0.5], ["Ir", "2h", 0.5, 0.5, 0.2944]], "relaxed_in": "r²SCAN", "starting_structure": "a calculated one from the Alexandria database"}, "values": {"mean_charges_e": {"Ca": 1.28, "Ti": 1.61, "Ir": -1.45}, "mean_basin_volumes_Å3": {"Ca": 12.2, "Ti": 8.5, "Ir": 23.8}}, "ground_state": {"method": "r²SCAN", "program": "our DFT code", "energy_above_hull_meV_per_atom": 33, "magnetic_order": "none"}, "run_times": {"this_property": ["Our DFT code, r²SCAN single point with Bader charges (4 atoms, 3,072 k-points): 19 s on 4 vCPUs (AMD EPYC)."]}}